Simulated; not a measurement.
{"formula": "RbF", "space_group": "Fm-3m", "property": "surface energy and band edges", "of": {"face": "(1 0 0)", "termination": "RbF, with RbF at 2.82 Å beneath it as cut"}, "method": {"name": "r²SCAN on a slab, with HSE06 for the band edges that are marked so", "program": "dft", "known_error": "In our tests on ten faces, ionisation energies were on average 0.4 eV off in HSE06 and 0.8 in r²SCAN, and up to 1.1 and 1.7 too low (MgO), and seven faces' affinities 0.3 and 0.4 eV off on average, and up to 0.9 and 1.2; the surface energy is untested."}, "notes": ["The band edges are the crystal's own, and leave out the face's states in the gap.", "The cut breaks 12.6 Rb–F (2.82 Å) bonds per nm², for the two new faces together.", "The slab is bare and stoichiometric. A learned potential (PET-OMat) chose its cut and starting positions, from which r²SCAN relaxed it, with its middle held. A reconstruction may have been missed.", "The remaining notes are on the crystal's structure and ground state.", "The gap of a halide in r²SCAN is typically 25 to 35% too narrow, by our tests."], "caution": "Some of these results are doubtful; see the notes after them.", "values": {"surface_energy_J_per_m2": 0.19, "ionisation_energy_eV": 6.17, "electron_affinity_eV": -0.2, "ionisation_energy_hse06_eV": 7.2, "electron_affinity_hse06_eV": -0.44, "filled_surface_states_above_valence_top_eV": 0.14, "tensile_surface_stress_averaged_over_directions_N_per_m": 0.5, "outer_atoms_move_out_from_slab_middle_A": {"Rb": 0.01, "F": -0.05}}, "structure": {"cell": {"a": 5.635}, "sites": [["Rb", "4a", 0, 0, 0], ["F", "4b", 0.5, 0.5, 0.5]], "relaxed_in": "r²SCAN", "starting_structure": "a measured one from the Crystallography Open Database", "slab": {"atoms": 16, "thickness_A": 22.5, "surface_cell": {"a": 3.98, "b": 3.98, "gamma": 90.0}}}, "ground_state": {"method": "r²SCAN", "program": "dft", "energy_above_hull_meV_per_atom": 0, "magnetic_order": "none"}, "notes_on_the_results": {"notes": ["The gap is wider than any in our tests, so the band edges may be off by more than in those."]}, "run_times": {"this_property": ["The learned potential PET-OMat, first guess at the structure, which DFT may not use (2 atoms): 7 s on 4 vCPUs (Intel Xeon).", "The learned potential PET-OMat, screening and relaxations of candidate slabs, 3 runs (at most 128 atoms): from 25 s (1 face) to 43 s (7 faces) on 16 vCPUs (AMD EPYC), summing to 1.7 min.", "r²SCAN relaxation in a fixed cell, 3 runs (cell with vacuum): from 10 s (12 atoms, 25 k-points, 3 steps) to 13 s (16 atoms, 15 k-points, 4 steps) on 4 vCPUs (AMD EPYC), summing to 35 s.", "r²SCAN relaxation in a fixed cell, 7 runs (cell with vacuum): from 12 s (32 atoms, 9 k-points, 3 steps) to 35 s (64 atoms, 6 k-points, 4 steps) on 16 vCPUs (AMD EPYC), summing to 2.4 min.", "r²SCAN single point, 16 runs: from 5 s (2 atoms, 324 k-points) to 36 s (24 atoms, 16 k-points, cell with vacuum) on 4 vCPUs (AMD EPYC), summing to 4.5 min.", "r²SCAN single point, 4 runs (cell with vacuum): from 11 s (32 atoms, 16 k-points) to 38 s (64 atoms, 8 k-points) on 16 vCPUs (AMD EPYC), summing to 99 s.", "r²SCAN single point with band energies, 5 runs (cell with vacuum): from 10 s (16 atoms, 36 k-points, bands at 23 k-points) to 66 s (64 atoms, 8 k-points, bands at 18 k-points) on 16 vCPUs (AMD EPYC), summing to 2.7 min.", "r²SCAN single point with band energies, 2 runs (2 atoms, bands at 1 k-point): 3 s (6×6×6 k-mesh) and 4 s (5×5×5 k-mesh) on 4 vCPUs (AMD EPYC).", "HSE06 single point with band energies (2 atoms, 5×5×5 k-mesh, bands at 1 k-point): 5 s on 16 vCPUs (AMD EPYC).", "HSE06 single point, 5 runs (cell with vacuum): from 14 s (12 atoms, 16 k-points) to 51 s (48 atoms, 3 k-points) on 16 vCPUs (AMD EPYC), summing to 2.8 min.", "Together these used 3.4 vCPU-hours.", "These runs were for 5 cuts of its faces together."]}}